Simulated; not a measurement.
{"material": "amorphous Sr₀.₆La₀.₄O₁.₂ on 4H-SiC", "family": "amorphous insulators on GaN and silicon carbide", "design": {"channel": "4H-SiC", "host": "Sr", "guest": "La", "share": 0.4, "nitrogen": 0}, "what": "one cell of amorphous Sr₀.₆La₀.₄O₁.₂", "formula": "La18Sr27O54", "method": "Quenched from the melt with the learned potential PET-MAD, which also gave the vibrations, and relaxed with its cell in r²SCAN (our DFT code). The gap with vibrations is from one snapshot, so its difference from the gap at rest is noisy. A gap is at Γ. It passes over one filled level for every 20 anions, and up to as many empty ones that are spread over fewer than ten atoms. The optical permittivity is from r²SCAN in VASP.", "check_against_measurements": {"summary": "Barriers for holes were compared with 18 photoemission values from three groups, mostly of simple oxides on GaN. A change of insulator within one group's values was 0.63 eV off, against 1.03 eV for predicting no change, but among the metal oxides alone it was hardly better than predicting no change. Barriers for electrons failed the same check (1.6 eV off, no better than no change), and oxynitrides, the interface's own dipole and the other properties are unchecked.", "properties": {"barrier for holes": {"bar": "missed, with an error in a change of 0.63 eV, where 0.5 was allowed and predicting no change gives 1.03", "least_change_taken_as_resolved": "0.65 eV"}}, "failed": {"barrier for electrons": "an error in a change of 1.63 eV, against a bar of 0.50 and 1.60 for predicting no change"}}, "known_limit": "Against 12 measured cases on GaN and SiC, ten of this method's conduction edges were within about 0.8 eV, as often high as low. MgO's was about 3 eV too low, and that of an oxide of Al and Ti 1.5 eV too high. So a change in the barrier for electrons between insulators was no better than predicting none.", "caveats": ["By our own rule, a cell is partly crystallised if its cations' strongest Bragg peak is over half a perfect crystal's. Glassy ones have 0.15 to 0.4 of it, and some lie between.", "The hybrid's gaps of these glasses can miss those of real films by about 2 eV either way. Silica's is 9.9 eV against a measured 8.9 (Afanas'ev and Stesmans, 2000), and MgO's barriers on GaN are 2.3 eV for holes and 0.1 for electrons, against a measured 1.2 and 2.8 (Supardan and colleagues, 2019)."], "quench_ps": 13.8, "partly_crystallised": false, "density_g_cm3": 4.76, "optical_permittivity_zz": 3.466, "gap_ev": {"r2scan": 2.845, "hse06": 3.758, "dielectric_dependent_pbe0": 4.8, "dielectric_dependent_pbe0_with_vibrations": 4.545}, "cations": {"La": {"anions_around": 5.667, "median_bond_angstrom": 2.419}, "Sr": {"anions_around": 5.185, "median_bond_angstrom": 2.511}}, "largest_force_left_ev_angstrom": 0.051, "structure_from_learned_potential": {"lattice_angstrom": [[12.561, 0.0, 0.0], [0.0, 12.561, 0.0], [0.0, 0.0, 12.561]], "sites_fractional": [["O", 0.2619, 0.4704, 0.3204], ["La", 0.7373, 0.7465, 0.6639], ["La", 0.2197, 0.6426, 0.6749], ["O", 0.2066, 0.167, 0.8309], ["O", 0.9097, 0.5472, 0.934], ["Sr", 0.2391, 0.3689, 0.772], ["O", 0.1163, 0.8138, 0.5887], ["La", 0.7278, 0.5478, 0.8708], ["Sr", 0.3377, 0.1659, 0.973], ["O", 0.3266, 0.7536, 0.8168], ["Sr", 0.7006, 0.4798, 0.1552], ["O", 0.9683, 0.9807, 0.8516], ["Sr", 0.0025, 0.8184, 0.7488], ["O", 0.058, 0.3053, 0.3472], ["O", 0.3798, 0.9677, 0.6276], ["La", 0.9669, 0.7712, 0.4804], ["O", 0.8904, 0.8497, 0.1836], ["O", 0.1163, 0.4904, 0.6439], ["Sr", 0.4922, 0.652, 0.1373], ["O", 0.6048, 0.5567, 0.4899], ["Sr", 0.2988, 0.8277, 0.9997], ["La", 0.9391, 0.3894, 0.0075], ["O", 0.2591, 0.8564, 0.3208], ["O", 0.7937, 0.6948, 0.4318], ["Sr", 0.568, 0.0041, 0.612], ["O", 0.598, 0.8235, 0.5524], ["O", 0.8308, 0.1791, 0.8401], ["O", 0.7228, 0.9629, 0.9924], ["Sr", 0.8301, 0.0138, 0.2523], ["Sr", 0.7502, 0.1736, 0.0163], ["La", 0.2891, 0.0301, 0.2447], ["Sr", 0.7783, 0.997, 0.8082], ["O", 0.3628, 0.3664, 0.9421], ["O", 0.3561, 0.004, 0.0785], ["O", 0.7477, 0.3775, 0.9971], ["O", 0.2983, 0.2192, 0.1804], ["O", 0.0236, 0.3519, 0.8423], ["La", 0.4491, 0.799, 0.6926], ["O", 0.7055, 0.3828, 0.3526], ["O", 0.544, 0.1856, 0.0144], ["O", 0.4979, 0.814, 0.0397], ["Sr", 0.0606, 0.3298, 0.5574], ["La", 0.8699, 0.3065, 0.2958], ["O", 0.8495, 0.1523, 0.3924], ["Sr", 0.4118, 0.5951, 0.8923], ["Sr", 0.2893, 0.2856, 0.4091], ["La", 0.0198, 0.1543, 0.8159], ["O", 0.9042, 0.2214, 0.135], ["Sr", 0.8535, 0.677, 0.244], ["Sr", 0.0789, 0.8467, 0.2236], ["O", 0.3082, 0.6197, 0.053], ["La", 0.5446, 0.3626, 0.9583], ["O", 0.6023, 0.9075, 0.7705], ["O", 0.8811, 0.3849, 0.5884], ["Sr", 0.1156, 0.6197, 0.9899], ["Sr", 0.5336, 0.513, 0.6652], ["O", 0.6668, 0.6499, 0.2321], ["O", 0.053, 0.6701, 0.3311], ["O", 0.4591, 0.6357, 0.3259], ["O", 0.7995, 0.7576, 0.8471], ["Sr", 0.3085, 0.4337, 0.1204], ["La", 0.6052, 0.7219, 0.3964], ["O", 0.5743, 0.6749, 0.7753], ["Sr", 0.2433, 0.1143, 0.6474], ["O", 0.0875, 0.6513, 0.8042], ["La", 0.7885, 0.5179, 0.5076], ["O", 0.6129, 0.3975, 0.7952], ["Sr", 0.653, 0.1989, 0.4156], ["La", 0.8732, 0.0543, 0.5548], ["Sr", 0.1057, 0.2258, 0.1565], ["La", 0.9681, 0.5234, 0.7401], ["La", 0.5182, 0.4583, 0.3539], ["La", 0.6311, 0.8034, 0.9209], ["O", 0.8979, 0.4766, 0.2131], ["O", 0.5119, 0.4179, 0.1682], ["O", 0.7445, 0.5458, 0.6841], ["Sr", 0.2833, 0.6639, 0.3669], ["La", 0.2579, 0.8969, 0.503], ["O", 0.0311, 0.1361, 0.6201], ["O", 0.6421, 0.0971, 0.2431], ["Sr", 0.755, 0.2936, 0.7111], ["O", 0.1119, 0.0478, 0.2238], ["O", 0.917, 0.6662, 0.6218], ["O", 0.2474, 0.287, 0.5941], ["O", 0.5932, 0.567, 0.9893], ["La", 0.0836, 0.4908, 0.2792], ["Sr", 0.9174, 0.8578, 0.9972], ["O", 0.9517, 0.9477, 0.4171], ["O", 0.1013, 0.7967, 0.0431], ["O", 0.4791, 0.2835, 0.3896], ["Sr", 0.5542, 0.9952, 0.0918], ["O", 0.3388, 0.7334, 0.5457], ["O", 0.8485, 0.8952, 0.6384], ["Sr", 0.0626, 0.1039, 0.3985], ["Sr", 0.4961, 0.2268, 0.2019], ["O", 0.3516, 0.527, 0.728], ["O", 0.1078, 0.429, 0.106], ["O", 0.2479, 0.0805, 0.4326], ["O", 0.7058, 0.1343, 0.5976]]}, "structure_after_r2scan": {"lattice_angstrom": [[12.598, 0.008, -0.298], [0.008, 12.515, 0.001], [-0.298, 0.001, 12.685]], "sites_fractional": [["O", 0.2543, 0.4723, 0.3266], ["La", 0.7363, 0.7621, 0.6642], ["La", 0.2143, 0.6468, 0.6829], ["O", 0.2085, 0.1692, 0.8263], ["O", 0.8965, 0.5486, 0.9326], ["Sr", 0.2378, 0.3699, 0.7765], ["O", 0.1139, 0.8134, 0.6005], ["La", 0.718, 0.5305, 0.8612], ["Sr", 0.3288, 0.1651, 0.9811], ["O", 0.3331, 0.7565, 0.8128], ["Sr", 0.6974, 0.4797, 0.1457], ["O", 0.9783, 0.9887, 0.8583], ["Sr", 0.0015, 0.8221, 0.7602], ["O", 0.0766, 0.2886, 0.3386], ["O", 0.3805, 0.9649, 0.6275], ["La", 0.9651, 0.7735, 0.4886], ["O", 0.8893, 0.8472, 0.1853], ["O", 0.1129, 0.4875, 0.6591], ["Sr", 0.4938, 0.6541, 0.1354], ["O", 0.6159, 0.5528, 0.4953], ["Sr", 0.2962, 0.8293, 0.9944], ["La", 0.9357, 0.3956, 0.022], ["O", 0.2613, 0.8555, 0.3285], ["O", 0.7941, 0.6996, 0.4343], ["Sr", 0.5657, 0.0061, 0.6083], ["O", 0.597, 0.83, 0.5462], ["O", 0.8283, 0.1776, 0.8425], ["O", 0.7221, 0.9645, 0.9937], ["Sr", 0.8158, 0.9997, 0.2631], ["Sr", 0.7519, 0.1756, 0.0137], ["La", 0.2915, 0.0276, 0.25], ["Sr", 0.7858, 0.9939, 0.8119], ["O", 0.3524, 0.364, 0.9503], ["O", 0.3548, 0.9999, 0.084], ["O", 0.7355, 0.3757, 0.9852], ["O", 0.3003, 0.2178, 0.1818], ["O", 0.0304, 0.3556, 0.8618], ["La", 0.4522, 0.7977, 0.6921], ["O", 0.6947, 0.3659, 0.3234], ["O", 0.5393, 0.1863, 0.0168], ["O", 0.5006, 0.8106, 0.0238], ["Sr", 0.0682, 0.339, 0.548], ["La", 0.8721, 0.3146, 0.3006], ["O", 0.8462, 0.1527, 0.391], ["Sr", 0.4131, 0.6002, 0.8953], ["Sr", 0.2881, 0.2857, 0.4047], ["La", 0.021, 0.1642, 0.8171], ["O", 0.9035, 0.2319, 0.1317], ["Sr", 0.8532, 0.6741, 0.2487], ["Sr", 0.0799, 0.8449, 0.2304], ["O", 0.3097, 0.6235, 0.05], ["La", 0.531, 0.3626, 0.9606], ["O", 0.6101, 0.9013, 0.7648], ["O", 0.9362, 0.4404, 0.4338], ["Sr", 0.1161, 0.6193, 0.0037], ["Sr", 0.5097, 0.5076, 0.6527], ["O", 0.6654, 0.646, 0.2358], ["O", 0.0495, 0.6773, 0.3416], ["O", 0.4596, 0.6331, 0.3225], ["O", 0.8113, 0.7847, 0.845], ["Sr", 0.3012, 0.4368, 0.1276], ["La", 0.6079, 0.7184, 0.3974], ["O", 0.5923, 0.6612, 0.7578], ["Sr", 0.2441, 0.1185, 0.6465], ["O", 0.094, 0.6575, 0.8184], ["La", 0.8055, 0.5269, 0.5184], ["O", 0.5871, 0.3995, 0.7904], ["Sr", 0.652, 0.1928, 0.4096], ["La", 0.8748, 0.0616, 0.5552], ["Sr", 0.1042, 0.2274, 0.1594], ["La", 0.9747, 0.5215, 0.7633], ["La", 0.5298, 0.4562, 0.3478], ["La", 0.6431, 0.8005, 0.923], ["O", 0.8907, 0.48, 0.1944], ["O", 0.5055, 0.4211, 0.1599], ["O", 0.8006, 0.4539, 0.6898], ["Sr", 0.2878, 0.6615, 0.37], ["La", 0.253, 0.8943, 0.5069], ["O", 0.0253, 0.1555, 0.6229], ["O", 0.6254, 0.075, 0.2529], ["Sr", 0.7254, 0.2828, 0.725], ["O", 0.1163, 0.0443, 0.2236], ["O", 0.8991, 0.6611, 0.6333], ["O", 0.2496, 0.2915, 0.5904], ["O", 0.5972, 0.5729, 0.9857], ["La", 0.0722, 0.4894, 0.2965], ["Sr", 0.9255, 0.8687, 0.004], ["O", 0.9481, 0.9453, 0.4209], ["O", 0.1044, 0.7982, 0.0514], ["O", 0.4794, 0.2858, 0.3882], ["Sr", 0.5508, 0.993, 0.0858], ["O", 0.3362, 0.7276, 0.5526], ["O", 0.8524, 0.9018, 0.6387], ["Sr", 0.0604, 0.1011, 0.3915], ["Sr", 0.4965, 0.2266, 0.2021], ["O", 0.3476, 0.5282, 0.7343], ["O", 0.1038, 0.4359, 0.119], ["O", 0.2442, 0.0759, 0.4376], ["O", 0.7051, 0.136, 0.593]]}, "run_times": ["r²SCAN and HSE06 on the channel's crystal in our DFT code (8 atoms): 8 s on 16 vCPUs (Intel Xeon).", "melt, quench and vibrations of the glass with PET-MAD, 6 runs (99 atoms): 1,492 to 2,119 s each on 4 vCPUs (AMD EPYC).", "r²SCAN relaxation of the glass in our DFT code, 6 runs (99 atoms): 334 to 785 s each on 16 vCPUs (AMD EPYC, Intel Xeon).", "levels of the glass in our DFT code, once with HSE06 and twice with dielectric-dependent PBE0, 6 runs (99 atoms): 349 to 978 s each on 16 vCPUs (AMD EPYC, Intel Xeon).", "melt and quench of the insulator on the channel with PET-MAD, 10 runs (268 atoms): 1,048 to 1,860 s each on 16 vCPUs (AMD EPYC).", "r²SCAN relaxation of the stack in our DFT code, 10 runs (364 atoms): 319 to 863 s each on 16 vCPUs (Intel Xeon)."]}